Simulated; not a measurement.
{"formula": "Ra2InTaO6", "space_group": "Fm-3m", "property": "spin–orbit splittings at the band edges", "method": {"name": "r²SCAN with spin–orbit coupling", "program": "dft", "known_error": "In our tests on 11 semiconductors with no atom heavier than tellurium, r²SCAN's split-off energies were typically 5% under the measured ones (in Carrier and Wei, arXiv:cond-mat/0403409), while its gaps are usually too narrow, and its spin splittings have had only one test against measurement (Sakano et al., arXiv:1205.3005)."}, "notes": ["The bands, and so the gap, were made self-consistent with spin–orbit coupling, with no atom moved.", "The crystal has an inversion, which with time reversal keeps every level twofold, so no band's spins are split.", "The remaining notes are on the crystal's structure and ground state.", "Nearly all the compounds of Ra from which the hull is built are copies of like elements' compounds, so a missing competing phase is likelier than usual.", "In a wide-gap oxide of Ti, V, Nb, Ta, Mo or W, the gap in r²SCAN is typically 0 to 15% below the measured edge of absorption, by our tests."], "values": {"r²SCAN_gap_without_the_coupling_eV": 4.58, "r²SCAN_gap_with_the_coupling_eV": 4.55, "valence_top_at": "Γ", "conduction_bottom_at": "X", "valence_spin_splitting_meV": 0, "valence_spin_splitting_coefficient_α_eV_Å": 0, "conduction_spin_splitting_meV": 0, "conduction_spin_splitting_coefficient_α_eV_Å": 0}, "structure": {"cell": {"a": 8.396}, "sites": [["Ra", "8c", 0.25, 0.25, 0.25], ["In", "4a", 0, 0, 0], ["Ta", "4b", 0.5, 0.5, 0.5], ["O", "24e", 0.2615, 0, 0]], "relaxed_in": "r²SCAN", "starting_structure": "a guess, made by putting other elements into another crystal's structure, with its cell estimated from like compounds, by learned potentials and a fit to DFT's volumes"}, "ground_state": {"method": "r²SCAN", "program": "dft", "energy_above_hull_meV_per_atom": 0, "magnetic_order": "none"}, "notes_on_the_results": {"notes": ["Without the coupling, the valence edge at Γ is a threefold level. With it, the second pair of levels there lies under 1 meV lower than the first, and the third 18 meV lower. The closest fit to one threefold level has a split-off energy of 18 meV. That doesn't count as a value, since without the coupling another level lies only 228 meV beyond it, and may be among those pairs.", "Without the coupling, the conduction edge isn't a threefold level that lies clear of the other bands, so it gets no split-off energy."]}, "run_times": {"this_property": ["r²SCAN+SOC single point with band energies (10 atoms, 4×4×4 k-mesh, with a search for the band edges over many further k-points): 51 s on 16 vCPUs (Intel Xeon)."]}}